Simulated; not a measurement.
{"formula": "Ca5Ag2Sn", "space_group": "I4/mcm", "property": "plasma frequency and Fermi velocity", "method": {"name": "r²SCAN", "program": "The DFT code and BoltzTraP2 26.3.1", "known_error": "In our tests on 28 metals, its plasma frequencies missed the measured ones by 13% in the median and were mostly too high, most of all in the magnets Fe and FeSn, at 1.7 and 2.6 times the measured."}, "notes": ["BoltzTraP2 interpolated the bands from 728 irreducible k-points. The sums over the Fermi surface are at 300 K, without spin–orbit coupling. The plasma frequency is Drude's, unscreened. All electrons are taken to have one mean free path λ, which isn't calculated. Correlations that make electrons heavier are left out."], "values": {"plasma_frequency_eV": 1.97, "rms_fermi_velocity_1e5_m_per_s": 3.22, "resistivity_times_mean_free_path_1e-16_ohm_m2": 44.0, "lowest_plasma_frequency_eV": 1.89, "highest_plasma_frequency_eV": 2.14, "resistivity_times_mean_free_path_along_best_axis_1e-16_ohm_m2": 41.5, "resistivity_times_mean_free_path_along_worst_axis_1e-16_ohm_m2": 45.4}, "structure": {"cell": {"a": 8.04, "c": 14.894}, "sites": [["Ca", "4c", 0, 0, 0], ["Ca", "16l", 0.173, 0.673, 0.1439], ["Ag", "8h", 0.3791, 0.8791, 0], ["Sn", "4a", 0, 0, 0.25]], "relaxed_in": "r²SCAN", "starting_structure": "a calculated one from the Alexandria database"}, "ground_state": {"method": "r²SCAN", "program": "dft", "energy_above_hull_meV_per_atom": 15, "magnetic_order": "none"}, "notes_on_the_results": {"notes": ["The plasma frequency is 1.89 eV in the ab plane and 2.14 along c, with a root mean square of 1.97. On their own k-mesh, these sums have 0.43 states per eV and atom at the Fermi level.", "The resistivity times λ is 45.4 × 10⁻¹⁶ Ω m² in the ab plane and 41.5 along c, with a harmonic mean of 44.0."]}, "run_times": {"this_property": ["r²SCAN single point with band energies, 9 runs (16 atoms, 5×5×5 k-mesh): from 13 s (bands at 22 k-points) to 78 s (bands at 320 k-points) on 16 vCPUs, summing to 4.8 min.", "BoltzTraP2, band interpolation and Boltzmann transport, 5 runs (16 atoms): from 3 s (9 bands, 22 irreducible k-points) to 10 s (10 bands, 728 irreducible k-points) on 4 vCPUs (AMD EPYC), summing to 23 s.", "Together these used 78 vCPU-minutes."]}}